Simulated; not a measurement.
{"pair": "Sc–Zn", "atomic_numbers": [21, 30], "series": ["Short-range repulsion between Sc and another atom", "Short-range repulsion between Zn and another atom"], "about": "The energy of two neutral atoms as they're pushed together, over that of the separate atoms in the same method. It sets how an ion scatters and slows in plasma etching, sputtering and implantation. Each value is that of the lowest electronic state found with the nuclei at rest. A real collision can be too fast to stay in that state, and can eject electrons, and in a solid the neighbours change the last few eV.", "method": "All-electron calculations in PySCF, spin-unrestricted, with scalar relativity (spin-free X2C), Gaussian nuclei, density fitting and no spin–orbit coupling. The basis is Dyall's uncontracted all-electron triple-zeta one, to which we added even-tempered diffuse functions, and d and f functions in its gaps. It has no counterpoise correction. Of the functionals, r²SCAN is the main one, and only ωB97M-V has a term for dispersion.", "search": "At each distance r²SCAN searched the spins and the numbers of filled σ, π, δ and φ orbitals, in the like double-zeta basis, with real orbitals and the symmetry C2v. It moved one electron at a time, tried the neighbouring distances' configurations and orbitals, and tried opposite spins on the two atoms. The other methods ranked up to twelve of its configurations within 2 eV of its lowest, in that basis. Its own lowest few and each of theirs were then run in the triple-zeta basis, where each method gives its lowest. They all start from r²SCAN's orbitals, so they can miss a state that it puts higher or lacks, as where Hartree–Fock would part the two spins further, or slide into another of the same symmetry. No solution's stability was tested, so one may be a saddle point, and too high. For each free atom, up to eight within 2 eV were run in every method. A d-block atom was also run from every high-spin filling of its s and d orbitals, and of their hybrids. Under about 100 eV, Hartree–Fock then made a like search of its own for the pair, and gives the lower of its two results. MP2 and CCSD(T) weren't run on that search's states.", "correlated_methods": "CCSD(T) is unrestricted MP2 in the triple-zeta basis, plus the difference between CCSD(T) and MP2 in the double-zeta one, without its highest empty orbitals. For the pair it's the lowest over the configurations that are lowest in r²SCAN, ωB97M-V or MP2. A run with an amplitude over 0.6 has broken down, and isn't counted, for the pair or for an atom. CCSD(T) also needs the same Hartree–Fock determinant in both bases. So under 100 eV it isn't given where a jump in the difference between their MP2 correlation energies suggests otherwise, as at about 0.2% of points. MP2 and CCSD(T) correlate the outer 31 of the 51 electrons, and are given only at distances where a gap still lies between those and the rest. In MP2 tests of four heavy pairs that freeze shallow shells, that raised the repulsion by up to 4% at 20 to 110 eV, and by up to 16% at a few eV.", "formulas": "ZBL, Kr–C and Molière aren't calculations of this pair. They're the general screened Coulomb formulas that simulators of sputtering and implantation use, with the last two on Firsov's screening length, as in SDTrimSP's manual (Mutzke et al., report IPP 2019-02).", "numerical_checks": "A sample of 89 pairs was searched again, about twice as widely. Atoms with open d shells are the hardest to search, and there is one such atom in 39 of those pairs, and two in 14. Of the sample's 1845 distances, the second search was over 0.05 eV lower at 5 (at worst by 0.08 eV, for Mg–La at 2.2 Å, or 4% of its energy of 2.11 eV), and the first at 4 (at worst by 0.12 eV, for Br–Zr at 2 Å, or 7.1% of its energy of -1.67 eV). At 24 test geometries of 12 pairs, a much finer grid, exact integrals on the same density, and dropping fewer nearly dependent functions each moved r²SCAN's repulsion by at most 0.004 eV, and at most 0.7%.", "lab_check": "This sort of pair hasn't been checked against measurements, which we have only for pairs of noble gases. Pairs of noble gases missed our check against 26 curves of 14 pairs, which were fitted to the scattering of fast beams between 1954 and 1974, and mostly come from one review (Leonas, Sov. Phys. Usp. 15, 266 (1973)). At the middles of those curves, from 0.4 to 78 eV, r²SCAN's closest approach is off by a mean 5.4% (the mark was 5%, the signed mean is +3.7% and the worst 13%), CCSD(T)'s by 5.4% and the ZBL formula's by 9.7%. In its changes between pairs, of a mean 0.61 Å, r²SCAN is off by 21% (the mark was a third), with the right sign in 219 of the 222 over 0.1 Å.", "free_atoms_in_r²SCAN": {"Sc": {"spin": 1, "highest_filled_level_eV": -3.69}, "Zn": {"spin": 0, "highest_filled_level_eV": -6.22}}, "energies_eV": [{"distance_Å": 0.2, "r²SCAN": 11546.7, "LDA": 11525.1, "PBE0": 11542.5, "ωB97M-V": 11548.2, "Hartree–Fock": 11557.3, "MP2": 11555.8, "CCSD(T)": 11555.5, "ZBL": 11356.5, "Kr–C": 11372.0, "Molière": 11032.9}, {"distance_Å": 0.25, "r²SCAN": 7027.6, "LDA": 7011.5, "PBE0": 7024.4, "ωB97M-V": 7029.0, "Hartree–Fock": 7032.3, "MP2": 7033.6, "CCSD(T)": 7032.8, "ZBL": 7015.0, "Kr–C": 7103.3, "Molière": 7032.9}, {"distance_Å": 0.3, "r²SCAN": 4526.1, "LDA": 4513.5, "PBE0": 4524.0, "ωB97M-V": 4527.9, "Hartree–Fock": 4529.0, "MP2": 4530.7, "CCSD(T)": 4529.8, "ZBL": 4585.6, "Kr–C": 4694.7, "Molière": 4786.9}, {"distance_Å": 0.35, "r²SCAN": 3078.6, "LDA": 3067.7, "PBE0": 3076.9, "ωB97M-V": 3080.1, "Hartree–Fock": 3082.0, "MP2": 3082.8, "CCSD(T)": 3082.0, "ZBL": 3126.1, "Kr–C": 3229.2, "Molière": 3411.0}, {"distance_Å": 0.4, "r²SCAN": 2193.3, "LDA": 2184.1, "PBE0": 2192.0, "ωB97M-V": 2194.8, "Hartree–Fock": 2196.7, "MP2": 2197.4, "CCSD(T)": 2196.6, "ZBL": 2202.2, "Kr–C": 2289.4, "Molière": 2511.5}, {"distance_Å": 0.45, "r²SCAN": 1596.2, "LDA": 1588.4, "PBE0": 1595.8, "ωB97M-V": 1598.2, "Hartree–Fock": 1601.8, "MP2": 1600.5, "CCSD(T)": 1600.0, "ZBL": 1592.9, "Kr–C": 1662.8, "Molière": 1893.9}, {"distance_Å": 0.5, "r²SCAN": 1132.7, "LDA": 1126.6, "PBE0": 1132.0, "ωB97M-V": 1134.2, "Hartree–Fock": 1134.9, "MP2": 1135.0, "CCSD(T)": 1134.6, "ZBL": 1177.6, "Kr–C": 1231.9, "Molière": 1453.8}, {"distance_Å": 0.6, "r²SCAN": 595.3, "LDA": 591.5, "PBE0": 595.4, "ωB97M-V": 597.1, "Hartree–Fock": 597.0, "MP2": 597.1, "CCSD(T)": 597.1, "ZBL": 677.4, "Kr–C": 709.7, "Molière": 889.6}, {"distance_Å": 0.7, "r²SCAN": 339.4, "LDA": 336.8, "PBE0": 339.9, "ωB97M-V": 341.2, "Hartree–Fock": 341.6, "MP2": 341.1, "CCSD(T)": 341.2, "ZBL": 410.5, "Kr–C": 430.1, "Molière": 563.4}, {"distance_Å": 0.8, "r²SCAN": 207.7, "LDA": 205.6, "PBE0": 208.3, "ωB97M-V": 209.4, "Hartree–Fock": 210.6, "MP2": 209.1, "CCSD(T)": 209.6, "ZBL": 258.5, "Kr–C": 270.9, "Molière": 365.1}, {"distance_Å": 0.9, "r²SCAN": 132.4, "LDA": 130.7, "PBE0": 133.2, "ωB97M-V": 134.2, "Hartree–Fock": 136.2, "MP2": 133.8, "CCSD(T)": 134.6, "ZBL": 167.7, "Kr–C": 175.8, "Molière": 240.6}, {"distance_Å": 1.0, "r²SCAN": 85.68, "LDA": 84.15, "PBE0": 86.63, "ωB97M-V": 87.48, "Hartree–Fock": 90.14, "MP2": 86.84, "CCSD(T)": 87.91, "ZBL": 111.5, "Kr–C": 116.7, "Molière": 160.7}, {"distance_Å": 1.1, "r²SCAN": 55.7, "LDA": 54.34, "PBE0": 56.73, "ωB97M-V": 57.46, "Hartree–Fock": 60.42, "MP2": 56.74, "CCSD(T)": 57.92, "ZBL": 75.64, "Kr–C": 78.89, "Molière": 108.4}, {"distance_Å": 1.2, "r²SCAN": 36.56, "LDA": 35.36, "PBE0": 37.59, "ωB97M-V": 38.23, "Hartree–Fock": 41.18, "MP2": 37.58, "CCSD(T)": 38.69, "ZBL": 52.24, "Kr–C": 54.08, "Molière": 73.7}, {"distance_Å": 1.3, "r²SCAN": 24.39, "LDA": 23.27, "PBE0": 25.41, "ωB97M-V": 25.97, "Hartree–Fock": 28.71, "MP2": 25.31, "CCSD(T)": 26.44, "ZBL": 36.66, "Kr–C": 37.49, "Molière": 50.48}, {"distance_Å": 1.4, "r²SCAN": 16.53, "LDA": 15.52, "PBE0": 17.52, "ωB97M-V": 18.03, "Hartree–Fock": 20.37, "MP2": 17.52, "CCSD(T)": 18.38, "ZBL": 26.1, "Kr–C": 26.21, "Molière": 34.78}, {"distance_Å": 1.5, "r²SCAN": 11.35, "LDA": 10.4, "PBE0": 12.18, "ωB97M-V": 12.66, "Hartree–Fock": 14.7, "MP2": 12.46, "CCSD(T)": 12.89, "ZBL": 18.84, "Kr–C": 18.46, "Molière": 24.09}, {"distance_Å": 1.6, "r²SCAN": 7.809, "LDA": 6.938, "PBE0": 8.543, "ωB97M-V": 9.023, "Hartree–Fock": 10.81, "MP2": 8.923, "CCSD(T)": 9.243, "ZBL": 13.77, "Kr–C": 13.08, "Molière": 16.75}, {"distance_Å": 1.8, "r²SCAN": 3.59, "LDA": 2.916, "PBE0": 4.201, "ωB97M-V": 4.681, "Hartree–Fock": 6.108, "MP2": 4.66, "CCSD(T)": 4.87, "ZBL": 7.602, "Kr–C": 6.661, "Molière": 8.199}, {"distance_Å": 2.0, "r²SCAN": 1.452, "LDA": 0.951, "PBE0": 1.973, "ωB97M-V": 2.463, "Hartree–Fock": 3.576, "MP2": 2.476, "CCSD(T)": 2.621, "ZBL": 4.363, "Kr–C": 3.441, "Molière": 4.063}, {"distance_Å": 2.2, "r²SCAN": 0.391, "LDA": 0.032, "PBE0": 0.859, "ωB97M-V": 1.363, "Hartree–Fock": 2.155, "MP2": 1.429, "CCSD(T)": 1.5, "ZBL": 2.585, "Kr–C": 1.798, "Molière": 2.034}, {"distance_Å": 2.4, "r²SCAN": -0.078, "LDA": -0.323, "PBE0": 0.361, "ωB97M-V": 0.833, "Hartree–Fock": 1.389, "MP2": 0.768, "CCSD(T)": 0.777, "ZBL": 1.572, "Kr–C": 0.947, "Molière": 1.026}, {"distance_Å": 2.6, "r²SCAN": -0.227, "LDA": -0.382, "PBE0": 0.198, "ωB97M-V": 0.398, "Hartree–Fock": 1.001, "MP2": 0.327, "CCSD(T)": 0.352, "ZBL": 0.975, "Kr–C": 0.503, "Molière": 0.522}], "closest_approach": {"about": "The turning point of a head-on collision with that energy in the centre-of-mass frame, by interpolating each method's energies.", "values": [{"energy_eV": 1, "distance_Å": {"r²SCAN": 2.068, "LDA": 1.993, "PBE0": 2.164, "ωB97M-V": 2.33, "MP2": 2.321, "CCSD(T)": 2.327, "ZBL": 2.589, "Kr–C": 2.383, "Molière": 2.408}, "formulas'_errors_in_%_of_r²SCAN's_distance": {"ZBL": 25.2, "Kr–C": 15.3, "Molière": 16.4}, "of_the_methods_but_Hartree–Fock": {"spread_in_%_of_r²SCAN's_distance": 16.3, "against_ZBL": "all stop the atoms closer together"}}, {"energy_eV": 3, "distance_Å": {"r²SCAN": 1.843, "LDA": 1.794, "PBE0": 1.891, "ωB97M-V": 1.937, "Hartree–Fock": 2.067, "MP2": 1.937, "CCSD(T)": 1.955, "ZBL": 2.142, "Kr–C": 2.042, "Molière": 2.087}, "formulas'_errors_in_%_of_r²SCAN's_distance": {"ZBL": 16.2, "Kr–C": 10.8, "Molière": 13.3}, "of_the_methods_but_Hartree–Fock": {"spread_in_%_of_r²SCAN's_distance": 8.7, "against_ZBL": "all stop the atoms closer together"}}, {"energy_eV": 10, "distance_Å": {"r²SCAN": 1.534, "LDA": 1.51, "PBE0": 1.556, "ωB97M-V": 1.569, "Hartree–Fock": 1.626, "MP2": 1.566, "CCSD(T)": 1.576, "ZBL": 1.706, "Kr–C": 1.679, "Molière": 1.744}, "formulas'_errors_in_%_of_r²SCAN's_distance": {"ZBL": 11.2, "Kr–C": 9.5, "Molière": 13.7}, "of_the_methods_but_Hartree–Fock": {"spread_in_%_of_r²SCAN's_distance": 4.3, "against_ZBL": "all stop the atoms closer together"}}, {"energy_eV": 30, "distance_Å": {"r²SCAN": 1.248, "LDA": 1.239, "PBE0": 1.257, "ωB97M-V": 1.262, "Hartree–Fock": 1.288, "MP2": 1.256, "CCSD(T)": 1.266, "ZBL": 1.359, "Kr–C": 1.362, "Molière": 1.44}, "formulas'_errors_in_%_of_r²SCAN's_distance": {"ZBL": 8.8, "Kr–C": 9.1, "Molière": 15.4}, "of_the_methods_but_Hartree–Fock": {"spread_in_%_of_r²SCAN's_distance": 2.2, "against_ZBL": "all stop the atoms closer together"}}, {"energy_eV": 100, "distance_Å": {"r²SCAN": 0.964, "LDA": 0.961, "PBE0": 0.966, "ωB97M-V": 0.968, "Hartree–Fock": 0.975, "MP2": 0.967, "CCSD(T)": 0.969, "ZBL": 1.028, "Kr–C": 1.039, "Molière": 1.121}, "formulas'_errors_in_%_of_r²SCAN's_distance": {"ZBL": 6.6, "Kr–C": 7.7, "Molière": 16.2}, "of_the_methods_but_Hartree–Fock": {"spread_in_%_of_r²SCAN's_distance": 0.9, "against_ZBL": "all stop the atoms closer together"}}, {"energy_eV": 300, "distance_Å": {"r²SCAN": 0.724, "LDA": 0.722, "PBE0": 0.724, "ωB97M-V": 0.725, "Hartree–Fock": 0.726, "MP2": 0.725, "CCSD(T)": 0.725, "ZBL": 0.767, "Kr–C": 0.777, "Molière": 0.847}, "formulas'_errors_in_%_of_r²SCAN's_distance": {"ZBL": 5.9, "Kr–C": 7.4, "Molière": 16.9}, "of_the_methods_but_Hartree–Fock": {"spread_in_%_of_r²SCAN's_distance": 0.4, "against_ZBL": "all stop the atoms closer together"}}, {"energy_eV": 1000, "distance_Å": {"r²SCAN": 0.519, "LDA": 0.518, "PBE0": 0.518, "ωB97M-V": 0.519, "Hartree–Fock": 0.519, "MP2": 0.519, "CCSD(T)": 0.519, "ZBL": 0.528, "Kr–C": 0.537, "Molière": 0.575}, "formulas'_errors_in_%_of_r²SCAN's_distance": {"ZBL": 1.9, "Kr–C": 3.5, "Molière": 11.0}, "of_the_methods_but_Hartree–Fock": {"spread_in_%_of_r²SCAN's_distance": 0.2, "against_ZBL": "all stop the atoms closer together"}}, {"energy_eV": 3000, "distance_Å": {"r²SCAN": 0.3536, "LDA": 0.3531, "PBE0": 0.3535, "ωB97M-V": 0.3537, "Hartree–Fock": 0.3538, "MP2": 0.3538, "CCSD(T)": 0.3538, "ZBL": 0.3557, "Kr–C": 0.3604, "Molière": 0.3704}, "formulas'_errors_in_%_of_r²SCAN's_distance": {"ZBL": 0.6, "Kr–C": 1.9, "Molière": 4.8}, "of_the_methods_but_Hartree–Fock": {"spread_in_%_of_r²SCAN's_distance": 0.2, "against_ZBL": "all stop the atoms closer together"}}]}, "momentum_transfer_cross_section": {"about": "The classical scattering integral of 1 − cos θ over the impact area, at that energy in the centre-of-mass frame, by our own quadrature. A calculated curve counts only where it's positive, so the pair's attraction is left out. The nuclear stopping is the energy that the moving atom loses to one at rest, integrated over the impact area, and so is that area times half its loss in a head-on collision. It's for the elements' mean masses, and leaves out electronic stopping.", "values": [{"energy_eV": 100, "area_Å²": {"r²SCAN": 3.44, "LDA": 3.41, "PBE0": 3.46, "ωB97M-V": 3.47, "MP2": 3.45, "CCSD(T)": 3.49, "ZBL": 3.94, "Kr–C": 4.03, "Molière": 4.62}, "formulas'_errors_in_%_of_r²SCAN's_area": {"ZBL": 14.5, "Kr–C": 16.9, "Molière": 34.2}, "nuclear_stopping": {"Sc on Zn": {"energy_in_the_laboratory_eV": 169, "eV_Å²": {"r²SCAN": 281.0, "ZBL": 321.0}}, "Zn on Sc": {"energy_in_the_laboratory_eV": 245, "eV_Å²": {"r²SCAN": 408.0, "ZBL": 467.0}}}}, {"energy_eV": 300, "area_Å²": {"r²SCAN": 2.02, "LDA": 2.01, "PBE0": 2.02, "ωB97M-V": 2.02, "MP2": 2.02, "CCSD(T)": 2.03, "ZBL": 2.27, "Kr–C": 2.33, "Molière": 2.76}, "formulas'_errors_in_%_of_r²SCAN's_area": {"ZBL": 12.5, "Kr–C": 15.6, "Molière": 36.6}, "nuclear_stopping": {"Sc on Zn": {"energy_in_the_laboratory_eV": 506, "eV_Å²": {"r²SCAN": 493.0, "ZBL": 555.0}}, "Zn on Sc": {"energy_in_the_laboratory_eV": 736, "eV_Å²": {"r²SCAN": 717.0, "ZBL": 807.0}}}}, {"energy_eV": 1000, "area_Å²": {"r²SCAN": 1.04, "LDA": 1.04, "PBE0": 1.04, "ωB97M-V": 1.05, "MP2": 1.05, "CCSD(T)": 1.04, "ZBL": 1.13, "Kr–C": 1.16, "Molière": 1.37}, "formulas'_errors_in_%_of_r²SCAN's_area": {"ZBL": 8.0, "Kr–C": 11.2, "Molière": 30.7}, "nuclear_stopping": {"Sc on Zn": {"energy_in_the_laboratory_eV": 1688, "eV_Å²": {"r²SCAN": 851.0, "ZBL": 919.0}}, "Zn on Sc": {"energy_in_the_laboratory_eV": 2454, "eV_Å²": {"r²SCAN": 1240.0, "ZBL": 1340.0}}}}, {"energy_eV": 3000, "area_Å²": {"r²SCAN": 0.532, "LDA": 0.531, "PBE0": 0.532, "ωB97M-V": 0.532, "MP2": 0.533, "CCSD(T)": 0.532, "ZBL": 0.538, "Kr–C": 0.554, "Molière": 0.613}, "formulas'_errors_in_%_of_r²SCAN's_area": {"ZBL": 1.0, "Kr–C": 4.1, "Molière": 15.3}, "nuclear_stopping": {"Sc on Zn": {"energy_in_the_laboratory_eV": 5063, "eV_Å²": {"r²SCAN": 1300.0, "ZBL": 1310.0}}, "Zn on Sc": {"energy_in_the_laboratory_eV": 7363, "eV_Å²": {"r²SCAN": 1890.0, "ZBL": 1910.0}}}}]}, "electronic_states": {"about": "In r²SCAN. The screening is the energy as a share of the bare nuclei's repulsion. The spin is the excess of electrons with one spin over those with the other, or 2S. Where S² is well over S(S + 1), the determinant mixes several spin states, and its spin needn't be the true ground state's. Other methods' spins are given where their lowest configuration's differs. A dipole is positive if the second atom's end is. The next configuration's energy is over the lowest's, and is given only where one that was run lies within 1 eV. It has to differ in its numbers of σ, π, δ or φ electrons, or of doubly filled orbitals.", "values": [{"distance_Å": 0.2, "screening": 0.255, "electrons": "21 σ, 24 π, 6 δ", "spin": 3, "S²": 3.76, "highest_filled_level_eV": -4.52, "dipole_D": 1.14, "starts_tried": 16}, {"distance_Å": 0.25, "screening": 0.194, "electrons": "21 σ, 24 π, 6 δ", "spin": 3, "S²": 3.76, "highest_filled_level_eV": -4.19, "dipole_D": 1.06, "next_configuration_eV": 0.15, "starts_tried": 18}, {"distance_Å": 0.3, "screening": 0.15, "electrons": "22 σ, 24 π, 5 δ", "spin": 3, "S²": 3.76, "highest_filled_level_eV": -5.09, "dipole_D": -1.1, "next_configuration_eV": 0.7, "starts_tried": 18}, {"distance_Å": 0.35, "screening": 0.119, "electrons": "22 σ, 24 π, 5 δ", "spin": 1, "S²": 0.76, "highest_filled_level_eV": -4.36, "dipole_D": -1.95, "next_configuration_eV": 0.65, "starts_tried": 17}, {"distance_Å": 0.4, "screening": 0.0967, "electrons": "22 σ, 24 π, 5 δ", "spin": 1, "S²": 0.76, "highest_filled_level_eV": -4.39, "dipole_D": -3.76, "starts_tried": 22}, {"distance_Å": 0.45, "screening": 0.0792, "electrons": "23 σ, 23 π, 5 δ", "spin": 3, "S²": 3.77, "highest_filled_level_eV": -4.69, "dipole_D": -2.33, "spin_in_other_methods": {"PBE0": 1, "ωB97M-V": 1, "Hartree–Fock": 1, "MP2": 1, "CCSD(T)": 1}, "next_configuration_eV": 0.16, "starts_tried": 20}, {"distance_Å": 0.5, "screening": 0.0624, "electrons": "24 σ, 23 π, 4 δ", "spin": 1, "S²": 0.76, "highest_filled_level_eV": -3.84, "dipole_D": -3.42, "next_configuration_eV": 0.91, "starts_tried": 17}, {"distance_Å": 0.6, "screening": 0.0394, "electrons": "24 σ, 22 π, 5 δ", "spin": 3, "S²": 3.77, "highest_filled_level_eV": -2.89, "dipole_D": -3.38, "next_configuration_eV": 0.79, "starts_tried": 23}, {"distance_Å": 0.7, "screening": 0.0262, "electrons": "24 σ, 22 π, 5 δ", "spin": 3, "S²": 3.77, "highest_filled_level_eV": -3.77, "dipole_D": -4.2, "starts_tried": 20}, {"distance_Å": 0.8, "screening": 0.0183, "electrons": "24 σ, 22 π, 5 δ", "spin": 3, "S²": 3.77, "highest_filled_level_eV": -3.89, "dipole_D": -4.88, "starts_tried": 20}, {"distance_Å": 0.9, "screening": 0.0131, "electrons": "24 σ, 22 π, 5 δ", "spin": 3, "S²": 3.77, "highest_filled_level_eV": -3.9, "dipole_D": -5.46, "starts_tried": 25}, {"distance_Å": 1.0, "screening": 0.00944, "electrons": "24 σ, 22 π, 5 δ", "spin": 3, "S²": 3.77, "highest_filled_level_eV": -3.8, "dipole_D": -5.87, "starts_tried": 24}, {"distance_Å": 1.1, "screening": 0.00675, "electrons": "24 σ, 22 π, 5 δ", "spin": 3, "S²": 3.77, "highest_filled_level_eV": -3.46, "dipole_D": -6.04, "next_configuration_eV": 0.97, "starts_tried": 26}, {"distance_Å": 1.2, "screening": 0.00484, "electrons": "24 σ, 22 π, 5 δ", "spin": 3, "S²": 3.77, "highest_filled_level_eV": -3.14, "dipole_D": -6.05, "next_configuration_eV": 0.56, "starts_tried": 26}, {"distance_Å": 1.3, "screening": 0.00349, "electrons": "24 σ, 22 π, 5 δ", "spin": 3, "S²": 3.76, "highest_filled_level_eV": -3.2, "dipole_D": -4.98, "spin_in_other_methods": {"MP2": 1, "CCSD(T)": 1}, "next_configuration_eV": 0.3, "starts_tried": 24}, {"distance_Å": 1.4, "screening": 0.00255, "electrons": "24 σ, 22 π, 5 δ", "spin": 3, "S²": 3.76, "highest_filled_level_eV": -3.36, "dipole_D": -3.64, "spin_in_other_methods": {"MP2": 1, "CCSD(T)": 1}, "next_configuration_eV": 0.22, "starts_tried": 23}, {"distance_Å": 1.5, "screening": 0.00188, "electrons": "25 σ, 22 π, 4 δ", "spin": 3, "S²": 3.76, "highest_filled_level_eV": -3.47, "dipole_D": -2.5, "next_configuration_eV": 0.28, "starts_tried": 20}, {"distance_Å": 1.6, "screening": 0.00138, "electrons": "25 σ, 22 π, 4 δ", "spin": 3, "S²": 3.75, "highest_filled_level_eV": -3.58, "dipole_D": -1.41, "next_configuration_eV": 0.43, "starts_tried": 20}, {"distance_Å": 1.8, "screening": 0.000712, "electrons": "25 σ, 22 π, 4 δ", "spin": 3, "S²": 3.76, "highest_filled_level_eV": -3.59, "dipole_D": -1.2, "next_configuration_eV": 0.79, "starts_tried": 19}, {"distance_Å": 2.0, "screening": 0.00032, "electrons": "25 σ, 22 π, 4 δ", "spin": 3, "S²": 3.76, "highest_filled_level_eV": -3.63, "dipole_D": -1.15, "next_configuration_eV": 0.59, "starts_tried": 20}, {"distance_Å": 2.2, "screening": 9.49e-05, "electrons": "25 σ, 22 π, 4 δ", "spin": 3, "S²": 3.76, "highest_filled_level_eV": -3.69, "dipole_D": -1.25, "next_configuration_eV": 0.39, "starts_tried": 20}, {"distance_Å": 2.4, "screening": -2.06e-05, "electrons": "25 σ, 22 π, 4 δ", "spin": 3, "S²": 3.76, "highest_filled_level_eV": -3.44, "dipole_D": -1.41, "spin_in_other_methods": {"ωB97M-V": 1, "MP2": 1, "CCSD(T)": 1}, "next_configuration_eV": 0.24, "starts_tried": 19}, {"distance_Å": 2.6, "screening": -6.51e-05, "electrons": "25 σ, 22 π, 4 δ", "spin": 3, "S²": 3.76, "highest_filled_level_eV": -3.22, "dipole_D": -1.54, "spin_in_other_methods": {"ωB97M-V": 1, "Hartree–Fock": 1, "MP2": 1, "CCSD(T)": 1}, "next_configuration_eV": 0.13, "starts_tried": 19}]}, "convergence_with_the_basis": [{"distance_Å": 0.35, "r²SCAN_eV": {"double_zeta": 3126.4, "triple_zeta": 3078.6, "quadruple_zeta": 3076.1}, "triple_over_quadruple_in_%": 0.1}, {"distance_Å": 0.7, "r²SCAN_eV": {"double_zeta": 346.3, "triple_zeta": 339.4, "quadruple_zeta": 339.2}, "triple_over_quadruple_in_%": 0.1}, {"distance_Å": 1.3, "r²SCAN_eV": {"double_zeta": 25.06, "triple_zeta": 24.39, "quadruple_zeta": 24.33}, "triple_over_quadruple_in_%": 0.2}, {"distance_Å": 1.8, "r²SCAN_eV": {"double_zeta": 3.666, "triple_zeta": 3.59, "quadruple_zeta": 3.582}, "triple_over_quadruple_in_%": 0.2}], "against_VASP": {"about": "How close VASP's PAW files can come. These are other runs than those above: r²SCAN without spin and with Fermi smearing of 0.3 eV, for the pair and its atoms, so that both codes treat spin and occupations alike. The values are free energies. VASP had its PBE-made files, a cubic box of 11 Å and the stated cutoff. Its error is against PySCF with all electrons, and includes those of its frozen cores, its overlapping spheres, its cutoff and its box, and that of PySCF's basis. The box's reached 3.5% in tests with Cs, at 3 eV. VASP's error is given as a percentage only where the all-electron repulsion is over 3 eV. A null is a run that didn't converge or finish, as VASP's may not where its spheres overlap far.", "values": [{"distance_Å": 0.8, "all_electrons_eV": 208.1, "VASP_eV": {"Sc and Zn at 400 eV": 69.63, "Sc_sv and Zn at 400 eV": 333.8, "Sc_sv_GW and Zn_sv_GW at 900 eV": 306.4}, "error_in_%": {"Sc and Zn at 400 eV": -66.5, "Sc_sv and Zn at 400 eV": 60.4, "Sc_sv_GW and Zn_sv_GW at 900 eV": 47.2}}, {"distance_Å": 0.9, "all_electrons_eV": 132.9, "VASP_eV": {"Sc and Zn at 400 eV": 44.66, "Sc_sv and Zn at 400 eV": 209.0, "Sc_sv_GW and Zn_sv_GW at 900 eV": 175.3}, "error_in_%": {"Sc and Zn at 400 eV": -66.4, "Sc_sv and Zn at 400 eV": 57.3, "Sc_sv_GW and Zn_sv_GW at 900 eV": 32.0}}, {"distance_Å": 1.0, "all_electrons_eV": 86.08, "VASP_eV": {"Sc and Zn at 400 eV": 29.89, "Sc_sv and Zn at 400 eV": 129.4, "Sc_sv_GW and Zn_sv_GW at 900 eV": 101.4}, "error_in_%": {"Sc and Zn at 400 eV": -65.3, "Sc_sv and Zn at 400 eV": 50.3, "Sc_sv_GW and Zn_sv_GW at 900 eV": 17.8}}, {"distance_Å": 1.1, "all_electrons_eV": 55.96, "VASP_eV": {"Sc and Zn at 400 eV": 21.48, "Sc_sv and Zn at 400 eV": 79.09, "Sc_sv_GW and Zn_sv_GW at 900 eV": 60.66}, "error_in_%": {"Sc and Zn at 400 eV": -61.6, "Sc_sv and Zn at 400 eV": 41.3, "Sc_sv_GW and Zn_sv_GW at 900 eV": 8.4}}, {"distance_Å": 1.2, "all_electrons_eV": 36.6, "VASP_eV": {"Sc and Zn at 400 eV": 16.47, "Sc_sv and Zn at 400 eV": 48.36, "Sc_sv_GW and Zn_sv_GW at 900 eV": 37.91}, "error_in_%": {"Sc and Zn at 400 eV": -55.0, "Sc_sv and Zn at 400 eV": 32.1, "Sc_sv_GW and Zn_sv_GW at 900 eV": 3.6}}, {"distance_Å": 1.3, "all_electrons_eV": 24.23, "VASP_eV": {"Sc and Zn at 400 eV": 13.05, "Sc_sv and Zn at 400 eV": 29.99, "Sc_sv_GW and Zn_sv_GW at 900 eV": 24.59}, "error_in_%": {"Sc and Zn at 400 eV": -46.2, "Sc_sv and Zn at 400 eV": 23.8, "Sc_sv_GW and Zn_sv_GW at 900 eV": 1.5}}, {"distance_Å": 1.4, "all_electrons_eV": 16.31, "VASP_eV": {"Sc and Zn at 400 eV": 10.37, "Sc_sv and Zn at 400 eV": 19.04, "Sc_sv_GW and Zn_sv_GW at 900 eV": 16.42}, "error_in_%": {"Sc and Zn at 400 eV": -36.4, "Sc_sv and Zn at 400 eV": 16.8, "Sc_sv_GW and Zn_sv_GW at 900 eV": 0.7}}, {"distance_Å": 1.5, "all_electrons_eV": 11.15, "VASP_eV": {"Sc and Zn at 400 eV": 8.119, "Sc_sv and Zn at 400 eV": 12.47, "Sc_sv_GW and Zn_sv_GW at 900 eV": 11.22}, "error_in_%": {"Sc and Zn at 400 eV": -27.2, "Sc_sv and Zn at 400 eV": 11.8, "Sc_sv_GW and Zn_sv_GW at 900 eV": 0.5}}, {"distance_Å": 1.6, "all_electrons_eV": 7.716, "VASP_eV": {"Sc and Zn at 400 eV": 6.182, "Sc_sv and Zn at 400 eV": 8.403, "Sc_sv_GW and Zn_sv_GW at 900 eV": 7.758}, "error_in_%": {"Sc and Zn at 400 eV": -19.9, "Sc_sv and Zn at 400 eV": 8.9, "Sc_sv_GW and Zn_sv_GW at 900 eV": 0.5}}, {"distance_Å": 1.8, "all_electrons_eV": 3.7, "VASP_eV": {"Sc and Zn at 400 eV": 3.302, "Sc_sv and Zn at 400 eV": 3.942, "Sc_sv_GW and Zn_sv_GW at 900 eV": 3.723}, "error_in_%": {"Sc and Zn at 400 eV": -10.8, "Sc_sv and Zn at 400 eV": 6.5, "Sc_sv_GW and Zn_sv_GW at 900 eV": 0.6}}, {"distance_Å": 2.0, "all_electrons_eV": 1.665, "VASP_eV": {"Sc and Zn at 400 eV": 1.538, "Sc_sv and Zn at 400 eV": 1.76, "Sc_sv_GW and Zn_sv_GW at 900 eV": 1.679}}, {"distance_Å": 2.2, "all_electrons_eV": 0.611, "VASP_eV": {"Sc and Zn at 400 eV": 0.548, "Sc_sv and Zn at 400 eV": 0.656, "Sc_sv_GW and Zn_sv_GW at 900 eV": 0.624}}]}, "run_times": ["a free atom's levels in PySCF, in r²SCAN and then Hartree–Fock, to choose its frozen core, 2 runs (1 atoms): 3 to 15 s each on 16 vCPUs (AMD EPYC).", "all-electron runs of a free atom in PySCF: a search of its configurations in r²SCAN, and then LDA, PBE0, ωB97M-V, Hartree–Fock, MP2 and CCSD(T), 2 runs (1 atoms): 18 to 42 s each on 16 vCPUs (AMD EPYC).", "all-electron runs of the pair at each distance in PySCF: a search of its configurations in r²SCAN, and then LDA, PBE0, ωB97M-V, Hartree–Fock, MP2 and CCSD(T) (2 atoms): 4,129 s on 32 vCPUs (AMD EPYC).", "a search of the pair's configurations, in all-electron Hartree–Fock in PySCF (2 atoms): 2,134 s on 16 vCPUs (AMD EPYC).", "all-electron runs of a free atom in PySCF, from each high-spin filling of its s and d orbitals: r²SCAN, LDA, PBE0, ωB97M-V, Hartree–Fock, MP2 and CCSD(T) (1 atoms): 57 s on 16 vCPUs (AMD EPYC).", "all-electron r²SCAN single points without spin in PySCF, of the pair and its atoms (2 atoms): 134 s on 16 vCPUs (AMD EPYC)."]}